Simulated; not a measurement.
{"formula": "ZrS3", "space_group": "Cmcm", "property": "pair of antisites", "of": {"defect": "S and Zr on each other's sites", "ends_as": "another defect, in which an exchanged atom lies far from the site that it was given", "charge": 0}, "method": {"name": "r²SCAN+rVV10 supercell, relaxed in a fixed cell", "program": "dft", "known_error": "It wasn't checked against measurement; in our tests larger cells changed it by up to 0.52 eV, and may change it by more where the two atoms aren't neighbours or leave their sites."}, "notes": ["Two nearby atoms of unlike elements, from among S and Zr, were exchanged in a supercell of 72 atoms that repeats every 10.9 Å, and all atoms were relaxed in the fixed cell.", "Only the neutral defect was calculated, though in a crystal with a gap a charged one may cost less.", "An element's sites are numbered in the order in which the structure lists them.", "The remaining notes are on the crystal's structure and ground state.", "The gap in r²SCAN+rVV10 is typically 20 to 30% too narrow, by our tests."], "caution": "Some of these results are doubtful; see the notes after them.", "values": {"energy_to_exchange_two_nearby_atoms_eV": 4.07}, "structure": {"cell": {"a": 5.144, "b": 18.237, "c": 3.637}, "sites": [["Zr", "4c", 0, 0.1742, 0.25], ["S", "4c", 0, 0.7233, 0.25], ["S", "8g", 0.2015, 0.9118, 0.25]], "relaxed_in": "r²SCAN+rVV10", "starting_structure": "a calculated one from the Alexandria database"}, "ground_state": {"method": "r²SCAN+rVV10", "program": "dft", "energy_above_hull_meV_per_atom": 7, "magnetic_order": "none"}, "notes_on_the_results": {"notes": ["The cheapest pair is S2–Zr (2.62 Å), whose exchange takes 4.07 eV.", "The exchanged Zr ends 2.0 Å and the exchanged S ends 1.6 Å from the site that it was given, so the energy is that of what the swap turns into, and not of a plain pair of antisites. The distances that shorten by 0.4 Å or more, to under 3.6 Å, are 1 S–Zr from 3.64 to 2.52 Å, 1 S–Zr from 3.43 to 2.55 Å, 1 S–S from 2.62 to 2.09 Å, 1 S–Zr from 4.76 to 2.80 Å, 1 Zr–Zr from 4.76 to 3.59 Å, 1 S–Zr from 3.70 to 3.16 Å and 6 more, which may include new bonds. In all, 2 S and 1 Zr move by 1.6 to 2.0 Å.", "The crystal's gap in r²SCAN+rVV10 is 1.26 eV, and the swap leaves no level deep in it, and no free electrons or holes. Its filled levels lie up to about 0.3 eV above the valence band.", "A learned potential (PET-OMat) gave DFT its first guesses. It also pushed the atoms around this pair to look for other minima, and the lowest that it reached in that way led DFT to the form that counts. Also relaxed: S1–Zr (2.61 Å), 5.99 eV higher. A further pair was relaxed only with that potential, which puts S1–Zr (2.72 Å) higher, though it can misrank them.", "The remaining notes are on the crystal's structure and ground state.", "The crystal lies 7 meV per atom above another structure of this formula, one from the Materials Project in space group P2_1/m."]}, "run_times": {"this_property": ["The learned potential PET-OMat, relaxations of a supercell with an antisite pair (72 atoms, 3 defect positions): 2.8 min on 16 vCPUs (AMD EPYC).", "r²SCAN+rVV10 relaxation in a fixed cell, 5 runs (72 atoms, 4 k-points): from 21 s (5 steps) to 78 s (22 steps) on 16 vCPUs (AMD EPYC), summing to 3.7 min.", "r²SCAN+rVV10 single point, 8 runs (72 atoms): from 24 s to 36 s (both of those: 4 k-points, spin-polarised) on 16 vCPUs (AMD EPYC), summing to 4.1 min.", "r²SCAN+rVV10 single point, 2 runs (8 atoms): 6 s (36 k-points) and 8 s (144 k-points) on 4 vCPUs (AMD EPYC).", "Together these used 2.8 vCPU-hours.", "Its runs, timed or not, include those on the perfect crystal."]}}